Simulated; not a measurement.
{"formula": "ZnMnCr4S8", "space_group": "F-43m", "property": "magnetic ground state among collinear orders", "method": {"name": "r²SCAN", "program": "dft", "known_error": "On insulators without a U in our tests, it told rightly whether a magnet has a net moment or is an antiferromagnet in 124 of 135, missed measured ordered moments by 0.4 μB on average, and gave an order to 9 of 22 that really have none. Its competing phases and elements may have used one too. Put on one zero, their energies agreed within 0.13 meV per atom in nine of ten, but about one magnetic run in fifty ended in another state."}, "notes": ["The moments are spins alone, and a site's is that within a sphere whose radius is about 0.4 of its atom's shortest bond.", "A label such as S1 counts that element's sites, in the structure's order."], "caution": "Some of these results are doubtful; see the notes after them.", "values": {"magnetic_order": "ferrimagnetic", "kind_of_order_is_decided_in_this_method": true, "net_moment_μB_per_formula_unit": 7.0, "magnetisation_T": 0.32, "site_moments_μB": {"Mn": -4.07, "Cr": 2.72, "S1": -0.07, "S2": -0.07}, "list_of_orders": [{"order": "the ground state's order (spins opposed in none of the Cr–Cr pairs at 3.56 Å and all of the Cr–Mn pairs at 4.17 Å)", "energy_meV_per_magnetic_atom": -1.3}, {"order": "parallel spins", "energy_meV_per_magnetic_atom": 0}, {"order": "spins opposed in 1/3 of the Cr–Cr pairs at 3.56 Å and half of the Cr–Mn pairs at 4.17 Å", "energy_meV_per_magnetic_atom": 2.1}]}, "structure": {"cell": {"a": 10.045}, "sites": [["Zn", "4a", 0, 0, 0], ["Mn", "4c", 0.25, 0.25, 0.25], ["Cr", "16e", 0.6246, 0.6246, 0.6246], ["S", "16e", 0.3861, 0.3861, 0.3861], ["S", "16e", 0.8651, 0.8651, 0.8651]], "relaxed_in": "r²SCAN", "starting_structure": "a calculated one from the Materials Project"}, "ground_state": {"method": "r²SCAN", "program": "dft", "energy_above_hull_meV_per_atom": 1}, "notes_on_the_results": {"notes": ["By their coarse meshes of k-points, the list's energies can be several meV off.", "Spins are parallel out to 3.56 Å, and opposed in all of the Cr–Mn pairs at 4.16 Å.", "This is the lowest state found from nine collinear starts. The list's distances and energies, per Mn or Cr atom, are from rougher runs with fewer k-points, on the structure relaxed from parallel spins. With the two compared states relaxed and with the full k-points, this state lies 2.8 meV per Mn or Cr atom below parallel spins. The list leaves out further states, from +7.5 up.", "Without a U, the gap in r²SCAN of a compound with moments on an open d shell can be several times too narrow."]}}